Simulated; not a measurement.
{"formula": "Ba2GeSe4", "space_group": "Ama2", "property": "spin–orbit splittings at the band edges", "method": {"name": "r²SCAN with spin–orbit coupling", "program": "dft", "known_error": "In our tests on 11 semiconductors with no atom heavier than tellurium, r²SCAN's split-off energies were typically 5% under the measured ones (in Carrier and Wei, arXiv:cond-mat/0403409), while its gaps are usually too narrow, and its spin splittings have had only one test against measurement (Sakano et al., arXiv:1205.3005)."}, "notes": ["The bands, and so the gap, were made self-consistent with spin–orbit coupling, with no atom moved.", "Coordinates of k are in the reciprocal axes of the conventional cell.", "The remaining notes are on the crystal's structure and ground state.", "The gap in r²SCAN+rVV10 is typically 20 to 30% too narrow, by our tests."], "structure": {"cell": {"a": 10.622, "b": 10.914, "c": 7.735}, "sites": [["Ba", "4a", 0, 0, 0], ["Ba", "4b", 0.25, 0.1874, 0.4446], ["Ge", "4b", 0.25, 0.2773, 0.9634], ["Se", "4b", 0.25, 0.0847, 0.8208], ["Se", "4b", 0.25, 0.4247, 0.7375], ["Se", "8c", 0.0652, 0.2895, 0.1341]], "relaxed_in": "r²SCAN+rVV10", "starting_structure": "a calculated one from the Open Quantum Materials Database"}, "values": {"r²SCAN_gap_without_the_coupling_eV": 2.2, "r²SCAN_gap_with_the_coupling_eV": 2.08, "valence_top_at": "Γ", "conduction_bottom_at": "zone-boundary point k = (0, 1, 0)", "valence_spin_splitting_meV": 0, "valence_spin_splitting_coefficient_α_eV_Å": 0.12, "conduction_spin_splitting_meV": 0, "conduction_spin_splitting_coefficient_α_eV_Å": "under 0.05"}, "ground_state": {"method": "r²SCAN+rVV10", "program": "dft", "energy_above_hull_meV_per_atom": 37, "magnetic_order": "none"}, "notes_on_the_results": {"notes": ["Without the coupling, the valence edge at Γ has three levels within 65 meV. With it, the second pair of levels there lies 42 meV lower than the first, and the third 404 meV lower. The closest fit to one threefold level has a split-off energy of 380 meV. That doesn't count as a value, since without the coupling another level lies 358 meV lower, and the coupling here may be strong enough to mingle the two.", "Without the coupling, the conduction edge isn't a threefold level that lies clear of the other bands, so it gets no split-off energy.", "Spins at the valence edge: the band's two branches lie within 1 meV of each other. Near Γ they part by 2αk, with a linear coefficient α of 0.12 eV Å along [1 0 0], 0.06 along [0 1 0], and next to nothing at right angles to both. The spins circle round the point at right angles to k, in Rashba's pattern. Their component along any one axis makes up at most 85% of their squared length, with each direction of k weighted by its splitting squared. But the spin–orbit field that splits the branches keeps less to one axis than the spins do, since they follow it more fully along some axes than along others. The field's share, which is the largest α² over the sum of α² along α's three principal axes, is 81%, and counts as the overall share. Rashba's pattern makes up 86% of the spins' squared length, with the same weights.", "Spins at the conduction edge: the band's two branches lie within 1 meV of each other. Near the zone-boundary point k = (0, 1, 0) they have no splitting that is linear in k, or one with a coefficient under 0.05 eV Å. The fit gives about 0.017, which is too small to be resolved here.", "The remaining notes are on the crystal's structure and ground state.", "The crystal lies 37 meV per atom above another structure of this formula, a measured one (COD 7222505) in space group P2_1/m."]}, "run_times": {"this_property": ["r²SCAN single point, 2 runs (14 atoms): 18 s (32 k-points) and 30 s (96 k-points) on 4 vCPUs (Intel Xeon).", "r²SCAN single point with band energies (14 atoms, 32 k-points, bands at 54 k-points): 17 s on 16 vCPUs (Intel Xeon).", "r²SCAN single point with band energies (14 atoms, 32 k-points, bands at 8 k-points): 20 s on 4 vCPUs (Intel Xeon).", "r²SCAN+SOC single point with band energies (14 atoms, 32 k-points, with a search for the band edges over many further k-points): 83 s on 16 vCPUs (AMD EPYC).", "Together these used 31 vCPU-minutes."]}}